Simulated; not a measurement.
{"formula": "GaBi", "space_group": "Fmmm", "property": "electric field gradients and quadrupole couplings", "method": {"name": "r²SCAN+rVV10", "program": "dft", "known_error": "In our tests on 74 crystals, 83 quadrupole couplings of various elements lay typically 10% from the measured ones, and within 25% four times in five, though small ones can be far off."}, "notes": ["The gradients are for atoms at rest. Vzz is the tensor's principal value of largest size. A coupling is the size of eQVzz/h, for the isotope's tabulated quadrupole moment Q (Stone, IAEA, INDC(NDS)-0833, 2021, and for Bi arXiv:2503.19488). The gradients are calculated with harder PAW data than usual, which can change the gradients at elements other than Bi by about a tenth.", "Spin–orbit coupling is left out, which can move the gradients at and beside Bi. In our tests it moved some heavy elements' by next to nothing, and Bi's in Bi₂Se₃ by over half."], "caution": "Some of these results are doubtful; see the notes after them.", "values": {"sites": {"Ga": {"Vzz_1e21_V_per_m2": 1.27, "asymmetry": 0.45, "isotope": "69Ga", "quadrupole_coupling_size_MHz": 5.26, "highest_NQR_line_MHz": 2.72}, "Bi": {"Vzz_1e21_V_per_m2": -9.68, "asymmetry": 0.12, "Vzz_axis": "along c (towards a neighbouring Bi)", "isotope": "209Bi", "quadrupole_coupling_size_MHz": 98.8, "highest_NQR_line_MHz": 16.4}}}, "structure": {"cell": {"a": 4.645, "b": 4.709, "c": 18.81}, "sites": [["Ga", "8i", 0, 0, 0.209], ["Bi", "8i", 0, 0, 0.4142]], "relaxed_in": "r²SCAN+rVV10", "starting_structure": "a calculated one from the Alexandria database"}, "ground_state": {"method": "r²SCAN+rVV10", "program": "dft", "energy_above_hull_meV_per_atom": 173, "magnetic_order": "none"}, "notes_on_the_results": {"notes": ["By Löwdin's projections, Bi's p orbital along the axis of Vzz holds 1.02 electrons, and the two across it 0.99 each on average. These counts move charge from anions to cations, so they compare only between sites with like neighbours, and to about 0.03 electron. In our tests an imbalance of under 0.2 electron followed the gradient poorly.", "At Ga, a coarser mesh of k-points may change the gradient by up to a quarter, or by 0.04 × 10²¹ V/m² where it is small.", "The remaining notes are on the crystal's structure and ground state.", "The crystal's structure is within 0.1 Å of space group I4/mmm.", "The crystal's relaxation began in space group C2/m with 4 atoms in the primitive cell, and ended within 0.03 Å of the higher symmetry of space group Fmmm.", "Another structure of this formula, one from the Materials Project in space group F-43m, lies 169 meV per atom below the crystal."]}, "run_times": {"this_property": ["r²SCAN+rVV10 single point with electric field gradients, 2 runs (4 atoms, 800 eV cutoff): 86 s (3,888 k-points) and 3.9 min (10,816 k-points) on 16 vCPUs (Intel Xeon).", "r²SCAN+rVV10 single point (4 atoms, 2,400 k-points): 24 s on 16 vCPUs (Intel Xeon).", "Together these used 92 vCPU-minutes."]}}